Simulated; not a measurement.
{"step": "a step that breaks In2–H263, In5–F264, In6–F264 and O165–H265 and forms In2–F264 and H263–H265, which the search gave in place of In–H + HF → In–F + H₂", "site": "a dangling bond on In, backed by two P and one O", "place": "0.4 Å into the InP from interface 2, the lower cation-terminated (001) face of InP under Al₂O₃", "stack": "Al₂O₃ on In-terminated InP(001)", "model": "The clean cell has 262 atoms and is 11.8 × 11.8 Å in the plane. It repeats 19 Å of InP and 13 Å of amorphous Al₂O₃, with no vacuum. The cell is a periodic stack of 19 Å of InP(001), at its own r²SCAN lattice in the plane, and 13 Å of amorphous Al₂O₃, of about 3.2 g/cm³. The channel's two faces have 34 In–O and 2 In–H bonds. The film has just enough oxygen to close every shell. The learned potentials NEP89 and PET-MAD melted the film and cooled it over about 140 ps, with restraints that kept the faces' chosen bonds, the layers and a small dipole, and kept it from crystallising. It was chosen from several such quenches for a clean gap and a weak field in the channel, in r²SCAN, as Al₂O₃ on cation-terminated In₀.₅Ga₀.₅As(001), whose elements were then changed. r²SCAN made and undid 12 defects in it, to let it settle, and relaxed its atoms and its period. A real interface has many local structures, and this is only one model. The disorder of so small a cell leaves a built-in field of about 0.5 V/nm in the film, in HSE06, which shifts its levels with depth.", "method": "Plane-wave PAW DFT in our DFT code, with waves that fade out about a cutoff of 510 eV and end at 561, the one k-point (¼, ¼, ¼) and 0.01 eV of Gaussian smearing. A model of springs sketched routes for this step, with its possible partners and the sides from which they meet. PET-MAD and another learned potential followed those, and proposed 3 routes. The meta-GGA r²SCAN took a single point at each one's top, and relaxed the ends of each, with all atoms free in a fixed lattice. It ran a climbing-image nudged elastic band of five inner images on 2 of them, and the one with about the lowest top is given, with a preference for the named bonds and for low ends. The screened hybrid HSE06 then relaxed that route's ends and band again. The values in the double range-separated hybrid HISS are single points on HSE06's structures. The values in r²SCAN+rVV10 and the GGA RPBE are single points on r²SCAN's structures. The periodic images of each stage's fitted dipole are removed by this study's own model of layered dielectrics. Every functional's start, top and end were solved with a search for lower electronic states. This is one step at one site of one model, and another mechanism can be lower. The energies have no vibrations, tunnelling or temperature.", "known_errors": "Against 10 measured activation energies of H₂'s reaction with dangling bonds and of the H's loss, with zero-point terms, HSE06 was 0.35 eV off on average (16% of their size). That missed our marks, but beat predicting no change between like cases. The others' mean misses were: HISS 0.36 eV (17%), r²SCAN 0.39 eV (18%). At the Si and Ge of a channel, its barriers counted from H₂ in the gas were on average 0.33 eV too low (21%), and its energies to free an H atom 0.48 eV too high (18%). Some of the measured barriers count from H₂ dissolved in the oxide, which could move that first error by 0.1 eV (6%) either way. Those are all in Si, SiGe, SiC or SiO₂, and no other material's, passivant's or step's energy was checked. In 162 cases drawn at random, a wider search from another seed found a top over 0.1 eV lower in r²SCAN for 11, by up to 1.05 eV (65% of its barrier). In 124 cases, VASP's r²SCAN barrier on the same structures differed by 0.01 eV on average (0.9%). A site alone was relaxed once from the clean stack's structure, with no search for lower forms. ", "notes": ["The path was begun for the named step, so a more direct one between these ends can be much lower.", "In HSE06 and r²SCAN the step between the relaxed ends differs from its name, as O165–H265 also breaks and F264–H265 is parted at both ends."], "conventions": "The reaction energy is the end's less the start's. Each is this route's own local minimum, with the reactants or the products side by side, and their lowest form can lie well under it. Atoms keep their numbers in the clean stack, but for added ones and the site's own H, which follow those, and z runs across the layers. Each near atom is given in one periodic image, so a bond may cross the cell's edge. An IAO charge is an atom's charge in our DFT code's intrinsic atomic orbitals.", "bonds_in_HSE06": {"broken": ["In2–H263", "In5–F264", "In6–F264", "O165–H265"], "formed": ["In2–F264", "H263–H265"]}, "barrier_eV": {"HSE06": 1.15, "HISS": 1.31}, "reverse_barrier_eV": {"HSE06": 0.71, "HISS": 0.81}, "reaction_energy_eV": {"HSE06": 0.44, "HISS": 0.5}, "agreement_of_the_functionals": {"spread_of_the_barrier": "0.54 eV, or 47% of HSE06's barrier", "all_give_the_reaction_energy_one_sign": true}, "paths": {"HSE06": {"distance_along_it_angstrom": [0.0, 1.9, 3.99, 5.29, 7.03, 8.97, 10.66], "uncorrected_energy_eV": [0.0, 0.27, 0.26, 0.69, 0.91, 0.43], "lengths_angstrom": {"In2–H263": [1.74, 1.72, 1.71, 1.75, 1.96, 2.79, 2.75], "In2–F264": [5.33, 3.86, 3.48, 3.35, 3.33, 2.93, 2.03], "In5–F264": [2.34, 2.2, 2.14, 2.44, 3.4, 3.74, 4.6], "In6–F264": [2.14, 3.06, 3.51, 3.45, 3.33, 3.89, 5.19], "O165–H265": [1.0, 1.06, 3.23, 3.81, 4.56, 4.84, 4.59], "H263–H265": [4.19, 3.39, 2.06, 1.4, 0.88, 0.76, 0.76], "F264–H265": [1.41, 1.37, 1.4, 1.93, 2.24]}}}, "rates": {"about": "Estimates as (kT/h) exp(−barrier/kT), with any zero-point term above, and with no entropy or tunnelling. They are for atoms that already lie as at that end, so the supply of a reactant isn't in them. A barrier under 0.15 eV has none, nor has a path with no top between its ends, or an end that is held or that lies over a dip. The isotope ratio is from the harmonic partition functions of the modes above. An error of 0.1 eV is a factor of 18 at 125 °C, and of 6 at 400 °C.", "forward at 125 °C": {"log10_per_second": {"HSE06": -0.3, "HISS": -2.3}, "spread_in_decades": 6.8, "rate_over_that_with_D_for_every_moving_H": 2.0}, "forward at 400 °C": {"log10_per_second": {"HSE06": 5.3, "HISS": 4.1}, "spread_in_decades": 4.1, "rate_over_that_with_D_for_every_moving_H": 1.4}, "reverse at 125 °C": {"log10_per_second": {"HSE06": 4.0, "HISS": 2.8}, "spread_in_decades": 1.9, "rate_over_that_with_D_for_every_moving_H": 1.4}, "reverse at 400 °C": {"log10_per_second": {"HSE06": 7.9, "HISS": 7.1}, "spread_in_decades": 1.2}}, "electrons_in_HSE06": {"start": {"iao_charges": {"H263": -0.16, "F264": -0.53, "H265": 0.39, "In2": 0.61}}, "top": {"iao_charges": {"H263": -0.14, "H265": 0.25, "In2": 0.74}}, "end": {"iao_charges": {"H263": -0.01, "F264": -0.58, "H265": 0.08, "In2": 0.91}}}, "ends_in_HSE06": {"start": [{"atom": "H263", "bonds_angstrom": {"In2": 1.74}}, {"atom": "F264", "bonds_angstrom": {"In6": 2.138, "In5": 2.341}, "bond_angles_degrees": [121.1]}, {"atom": "H265", "bonds_angstrom": {"O165": 0.995}}, {"atom": "In2", "bonds_angstrom": {"H263": 1.74, "O118": 2.137, "P9": 2.56, "P10": 2.639}, "bond_angles_degrees": [93.8, 95.8, 109.6, 114.4, 121.6, 122.4]}], "end": [{"atom": "H263", "bonds_angstrom": {"H265": 0.756}}, {"atom": "F264", "bonds_angstrom": {"In2": 2.027}}, {"atom": "H265", "bonds_angstrom": {"H263": 0.756}}, {"atom": "In2", "bonds_angstrom": {"F264": 2.027, "O118": 2.094, "P9": 2.571, "P10": 2.601}, "bond_angles_degrees": [80.2, 96.6, 106.5, 109.4, 131.8, 138.4]}]}, "near_atoms_in_HSE06_angstrom": {"start": {"H265": [3.26, -1.07, -1.58], "H263": [-0.64, -0.29, -0.27], "F264": [3.16, -1.29, -0.19], "In2": [-1.78, 0.46, 0.81], "O262": [-0.01, -2.47], "P10": [0.01, 1.86, 2.16], "O153": [1.2, 1.29, -2.42], "In7": [1.9, 2.87], "Al258": [-1.84, -1.48, -2.16], "Al142": [0.25, -3.2], "O249": [-1.84, 0.39, -2.74], "In5": [1.72, -2.7, 0.99], "O121": [-3.17], "O125": [1.54, -3.21, -1.07], "O117": [3.24, -0.46], "P13": [2.91, -1.08, 2.58], "O118": [-3.6, 1.34], "O236": [-1.22, -3.27, -1.79], "Al135": [2.92, 1.04, -2.17], "O127": [1.21, 3.73, -1.15], "Al190": [0.49, -3.06, -2.55], "P9": [-2.97, -1.16, 2.39], "Al206": [0.61, 2.97, -2.82], "Al197": [-4.32, 0.1, -0.89], "In6": [4.38, 0.82], "O165": [3.37, -0.65, -2.47], "P12": [0.09, -3.99, 2.55], "O119": [-2.75, -4.35, 0.35], "O120": [3.39, -3.9, 0.64], "Al220": [3.17, -3.95, -1.11], "Al242": [3.52, -2.17, -3.62], "O260": [4.31, -2.93, -2.07], "Al213": [5.86, -2.21, -1.64]}, "top, those over 0.1 Å from the start": {"H265": [0.0, 0.0, 0.0], "H263": [-0.8, -0.35], "F264": [1.21, 0.44, 0.17], "In2": [-1.97, 0.61, 1.12], "P10": [-0.09, 1.95, 2.23], "O153": [1.37, 1.21, -2.54], "In7": [1.86, 2.55, 0.44], "In5": [1.58, -2.84, 0.98], "O121": [-3.08, -1.22, -0.93], "O117": [3.48, 1.51, -0.58], "P13": [2.91, -1.1, 2.26], "Al135": [3.1, 0.85, -2.22], "O127": [1.2, 3.61, -1.18], "P9": [-3.07, 2.42], "Al206": [0.72, 2.91, -2.87], "In6": [4.49, 0.19, 0.69], "O165": [3.82, -0.72, -2.38], "P12": [0.02, -4.07, 2.56], "Al242": [3.56, -2.12, -3.52], "O260": [4.33, -3.09, -2.06], "Al213": [5.75, -2.12, -1.7]}, "end, those over 0.1 Å from the start": {"H265": [0.06], "H263": [-0.47, -1.63, 0.6], "F264": [-0.51, 0.87, -0.58], "In2": [-1.9, 0.7, 0.89], "O153": [1.33, 1.23, -2.56], "In7": [1.81, 2.72, 0.51], "O249": [-1.89, 0.35, -2.85], "In5": [1.59, -2.9, 1.01], "O121": [-3.06, -0.9], "O117": [3.22, 1.4, -0.48], "P13": [2.91, -1.13, 2.27], "O118": [-3.7, 1.43, 0.09], "Al135": [3.03, 0.86, -2.21], "In6": [4.47, 0.18, 0.71], "O165": [3.76, -0.71, -2.36], "P12": [0.04, -4.09, 2.6], "Al242": [3.54, -2.1, -3.52], "O260": [4.34, -3.08, -2.06], "Al213": [5.76, -2.12, -1.69]}}, "run_times": ["r²SCAN relaxation in our DFT code (262 atoms): 101 s on 16 vCPUs (AMD EPYC).", "r²SCAN single point with a search for lower states in our DFT code, 5 runs (262 to 264 atoms): 168 to 539 s each on 16 vCPUs (AMD EPYC, Intel Xeon).", "sketches of the reaction's routes from a model of springs: 5 s on 2 vCPUs (AMD EPYC).", "searches for saddles and their ends with a learned potential, and not DFT (264 atoms): 59 s on one shared H100.", "r²SCAN single point in our DFT code, 3 runs (264 atoms): 49 to 91 s each on 16 vCPUs (AMD EPYC, Intel Xeon, Intel Xeon 6975P-C).", "r²SCAN relaxation of a reaction's end in our DFT code, 6 runs (264 atoms): 172 to 681 s each on 16 vCPUs (AMD EPYC, Intel Xeon).", "search of the reaction's routes with the learned potential PET-MAD (264 atoms): 1,459 s on 16 vCPUs (AMD EPYC).", "r²SCAN elastic band in our DFT code, 2 runs (264 atoms): 1,355 to 1,358 s each on 32 vCPUs (AMD EPYC, Intel Xeon).", "r²SCAN relaxation of a reaction's end in our DFT code (262 atoms): 13 s on one H100.", "HSE06 relaxation in our DFT code (262 atoms): 233 s on 32 vCPUs (AMD EPYC).", "HSE06 single point with a search for lower states in our DFT code (262 atoms): 54 s on one H200.", "HSE06 relaxation of a reaction's end in our DFT code, 2 runs (264 atoms): 410 to 483 s each on 32 vCPUs (AMD EPYC, Intel Xeon).", "HSE06 elastic band in our DFT code (264 atoms): 3,984 s on 32 vCPUs (AMD EPYC).", "HSE06 single point with a search for lower states in our DFT code, 3 runs (264 atoms): 926 to 1,127 s each on 32 vCPUs (AMD EPYC, Intel Xeon).", "HSE06 relaxation of a reaction's end in our DFT code (262 atoms): 20 s on one H100.", "HSE06 single point with a search for lower states in our DFT code (262 atoms): 46 s on one H100.", "HISS single point with a search for lower states in our DFT code, 3 runs (264 atoms): 911 to 2,629 s each on 32 vCPUs (AMD EPYC, Intel Xeon).", "HISS single point with a search for lower states in our DFT code (262 atoms): 61 s on one H200.", "HISS single point with a search for lower states in our DFT code (262 atoms): 63 s on one H100.", "RPBE single point with a search for lower states in our DFT code, 5 runs (262 to 264 atoms): 147 to 267 s each on 16 vCPUs (AMD EPYC, AMD EPYC 9755, Intel Xeon, Intel Xeon 6975P-C).", "r²SCAN+rVV10 single point with a search for lower states in our DFT code, 5 runs (262 to 264 atoms): 167 to 528 s each on 16 vCPUs (AMD EPYC, Intel Xeon, Intel Xeon Platinum 8488C).", "r²SCAN displacements of hydrogen in our DFT code, 3 runs (264 atoms): 682 to 1,552 s each on 16 vCPUs (AMD EPYC 9755, Intel Xeon, Intel Xeon 6975P-C)."]}